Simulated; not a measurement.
{"formula": "TlCaCrCl6", "space_group": "P-31c", "property": "orbital make-up of the electronic states", "method": {"name": "r²SCAN+U+rVV10 (U = 1 eV on Cr), with Löwdin's projections of the states", "program": "our DFT code", "known_error": "In our tests on eleven compounds of Cr to Ni, VASP's U, which acts on other orbitals than our DFT code's, gave the d states 1 to 9 points more of the valence edge, in one made the lowest empty state another band's, and moved the d states' centre up by up to 0.4 eV and the anion's p down by up to 0.6 in the five where those were compared, while another choice of orbitals often changes a share by 10 to 60% of itself."}, "notes": ["Our DFT code projects the states on free atoms' orbitals, made orthogonal by Löwdin's method, and our own script averages over energy, so counts and shares are approximate.", "A shell's centre is the mean energy of the middle 80% of its filled states, over all its element's atoms, and its marks are the means around their 10% and 90% points. Its count includes its share of the bonds, so a formally empty shell has one too.", "Energies are from the valence-band top, and states are counted down to −17 eV. A shell may have gaps between its marks, so its centre is a mean and needn't be a level. Weight in a distant band can pull a mark far out, and the centre too.", "The U lowers the filled states of the shell that it acts on and raises the empty ones, so these figures depend on its size.", "The shares of the highest filled and the lowest empty state are means over any states that are degenerate with them. Those within 0.3 eV can differ, since a flatter band nearby can outweigh that state.", "The rest of the states lies in shells that aren't named, such as most elements' outer s, or in no orbital, as between the atoms. Most metals' empty p shells aren't projected on, so their neighbours' counts and shares take in part of that weight.", "The empty d shell of Ca is projected on for the shares, and not for the counts.", "The d shell of Ca is wide enough to take in part of the neighbours' states, so its weight in the filled states can be too high.", "These states are calculated without spin–orbit coupling, which would split Tl 6p.", "The remaining notes are on the crystal's structure and ground state.", "In our tests on five chlorides and bromides, the gap in r²SCAN with a U was up to 1.5 eV too narrow.", "r²SCAN+U+rVV10 can choose the wrong magnetic order, or give one to a crystal that really has none."], "caution": "The crystal's structure or ground state is in some doubt; see the notes after the results.", "values": {"filled_shells": {"Tl 6s": {"electrons_per_atom": 2.0, "centre_eV": -2.86, "lower_mark_eV": -4.7, "upper_mark_eV": -0.4}, "Tl 6p": {"electrons_per_atom": 0.7, "centre_eV": null, "lower_mark_eV": null, "upper_mark_eV": -1.5}, "Cr 3d": {"electrons_per_atom": 4.4, "centre_eV": -2.46, "lower_mark_eV": -4.8, "upper_mark_eV": -0.8}, "Cl 3p": {"electrons_per_atom": 5.5, "centre_eV": -2.19, "lower_mark_eV": -3.7, "upper_mark_eV": -1.0}}, "shares_within_0.3_eV_of_the_valence_band_top_percent": {"Cl 3p": 61, "Tl 6s": 31, "Cr 3d": 5, "Ca 3d": 1, "the rest": 2}, "shares_within_0.3_eV_of_the_conduction_band_bottom_percent": {"Cr 3d": 60, "Cl 3p": 30, "Tl 6p": 3, "Tl 6s": 1, "Ca 3d": 1, "the rest": 6}, "shares_of_the_highest_filled_state_percent": {"Cl 3p": 66, "Tl 6s": 33, "the rest": 1}, "shares_of_the_lowest_empty_state_percent": {"Cr 3d": 61, "Cl 3p": 26, "Tl 6p": 6, "the rest": 7}}, "structure": {"cell": {"a": 6.702, "c": 13.169}, "sites": [["Tl", "2b", 0, 0, 0], ["Ca", "2c", "1/3", "2/3", 0.25], ["Cr", "2d", "2/3", "1/3", 0.25], ["Cl", "12i", 0.0398, 0.3892, 0.6443]], "relaxed_in": "r²SCAN+U+rVV10 (U = 1 eV on Cr)", "starting_structure": "a calculated one from the Alexandria database"}, "ground_state": {"method": "r²SCAN+U+rVV10", "program": "our DFT code", "energy_above_hull_meV_per_atom": 49, "magnetic_order": "antiferromagnetic", "kind_of_order_is_decided_in_this_method": false}, "notes_on_the_results": {"notes": ["Part of Tl 6p lies far down, among the s bands, which pull its lower mark down to −14.5 eV, and can pull its centre too, which comes out at −5.29 eV, so neither is given as a value.", "The remaining notes are on the crystal's structure and ground state.", "The magnetic order is undecided, since the lowest states are too close to rank with confidence."]}, "run_times": {"this_property": ["Our DFT code, r²SCAN+U+rVV10 single point with density of states, 2 runs (36 atoms, 36 k-points, 225-point k-mesh for the density of states, spin-polarised): 4.5 to 5.8 min each on 16 vCPUs (Intel Xeon).", "Of these, the runs added for the analysis of the shells (methods run: r²SCAN+U+rVV10) used 94 vCPU-minutes.", "Of these, the runs added for the analysis of the band edges (methods run: r²SCAN+U+rVV10) used 73 vCPU-minutes.", "A calculation may also rest on runs that weren't added for it."]}}